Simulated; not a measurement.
{"series": "Guests in Ta₂AlC, on the Al site", "what_changes": "the guest", "about": "These values are gathered from the members' own records, and the series may have further members that aren't given here. A pair of members is compared in the methods that have both. The methods disagree on it if two put it in opposite orders, each by more than any stated margin, and it's otherwise too close to tell if one is within that margin. Signs are counted likewise. A percentage is null where the mean size is within the margin. Agreement between methods doesn't show that they're right.", "quantities": [{"quantity": "the solution energy from the guest's element, with the replaced atom going to its own pure element, in eV", "methods_and_checks": ["Calculated in the DFT code at 0 K, at r²SCAN's structures, which began from a learned potential's search. The other methods are single points. These solution energies haven't been checked against measurements."], "members": [{"member": "Li", "r²SCAN": 1.19, "PBEsol": 1.21, "RPBE": 1.08, "optB86b-vdW": 1.18}, {"member": "Be", "r²SCAN": 1.07, "PBEsol": 1.08, "RPBE": 0.99, "optB86b-vdW": 1.04}, {"member": "Na", "r²SCAN": 2.8, "PBEsol": 2.84, "RPBE": 2.79, "optB86b-vdW": 2.75}, {"member": "Mg", "r²SCAN": 0.91, "PBEsol": 0.94, "RPBE": 0.88, "optB86b-vdW": 0.92}, {"member": "Si", "r²SCAN": 0.36, "PBEsol": 0.04, "RPBE": 0.27, "optB86b-vdW": 0.18}, {"member": "K", "r²SCAN": 5.89, "PBEsol": 5.55, "RPBE": 5.83, "optB86b-vdW": 5.44}, {"member": "Ca", "r²SCAN": 2.73, "PBEsol": 2.56, "RPBE": 2.68, "optB86b-vdW": 2.48}, {"member": "Sc", "r²SCAN": 0.68, "PBEsol": 0.71, "RPBE": 0.71, "optB86b-vdW": 0.68}, {"member": "Ti", "r²SCAN": 0.46, "PBEsol": 0.54, "RPBE": 0.46, "optB86b-vdW": 0.52}, {"member": "V", "r²SCAN": 0.98, "PBEsol": 1.16, "RPBE": 0.96, "optB86b-vdW": 1.11}, {"member": "Cr", "r²SCAN": 1.42, "PBEsol": 1.83, "RPBE": 1.45, "optB86b-vdW": 1.73}, {"member": "Mn", "r²SCAN": 0.73, "PBEsol": 1.31, "RPBE": 0.89, "optB86b-vdW": 1.18}, {"member": "Fe", "r²SCAN": 1.07, "PBEsol": 1.27, "RPBE": 0.98, "optB86b-vdW": 1.19}, {"member": "Co", "r²SCAN": 1.07, "PBEsol": 1.33, "RPBE": 1.07, "optB86b-vdW": 1.26}, {"member": "Ni", "r²SCAN": 0.98, "PBEsol": 0.89, "RPBE": 0.7, "optB86b-vdW": 0.83}, {"member": "Cu", "r²SCAN": 0.98, "PBEsol": 0.94, "RPBE": 0.8, "optB86b-vdW": 0.9}, {"member": "Zn", "r²SCAN": 0.5, "PBEsol": 0.48, "RPBE": 0.46, "optB86b-vdW": 0.48}, {"member": "Ge", "PBEsol": 0.15, "RPBE": 0.39, "optB86b-vdW": 0.25}, {"member": "Y", "r²SCAN": 1.95, "PBEsol": 1.82, "RPBE": 1.87, "optB86b-vdW": 1.8}, {"member": "Zr", "r²SCAN": 0.82, "PBEsol": 0.85, "RPBE": 0.79, "optB86b-vdW": 0.84}, {"member": "Nb", "r²SCAN": 0.83, "PBEsol": 0.97, "RPBE": 0.82, "optB86b-vdW": 0.94}, {"member": "Mo", "r²SCAN": 1.21, "PBEsol": 1.28, "RPBE": 1.11, "optB86b-vdW": 1.23}, {"member": "Ru", "r²SCAN": 0.97, "PBEsol": 1.01, "RPBE": 0.79, "optB86b-vdW": 0.96}, {"member": "Rh", "r²SCAN": 0.35, "PBEsol": 0.39, "RPBE": 0.21, "optB86b-vdW": 0.36}, {"member": "Pd", "r²SCAN": 0.27, "PBEsol": 0.17, "RPBE": 0.1, "optB86b-vdW": 0.2}, {"member": "Ag", "r²SCAN": 1.28, "PBEsol": 1.06, "RPBE": 1.11, "optB86b-vdW": 1.12}, {"member": "Cd", "r²SCAN": 1.11, "PBEsol": 0.96, "optB86b-vdW": 1.02}, {"member": "In", "r²SCAN": 0.72, "PBEsol": 0.63, "RPBE": 0.85, "optB86b-vdW": 0.75}, {"member": "Sn", "r²SCAN": 0.65, "RPBE": 0.69, "optB86b-vdW": 0.6}, {"member": "Sb", "PBEsol": 0.73, "RPBE": 1.04, "optB86b-vdW": 0.9}, {"member": "La", "r²SCAN": 3.61, "PBEsol": 3.23, "RPBE": 3.34, "optB86b-vdW": 3.25}, {"member": "Hf", "r²SCAN": 0.74, "PBEsol": 0.78, "RPBE": 0.75, "optB86b-vdW": 0.78}, {"member": "W", "r²SCAN": 1.49, "PBEsol": 1.52, "RPBE": 1.37, "optB86b-vdW": 1.47}, {"member": "Re", "r²SCAN": 1.28, "PBEsol": 1.34, "RPBE": 1.17, "optB86b-vdW": 1.27}, {"member": "Os", "r²SCAN": 1.21, "PBEsol": 1.25, "RPBE": 1.05, "optB86b-vdW": 1.17}, {"member": "Ir", "r²SCAN": 0.28, "PBEsol": 0.39, "RPBE": 0.2, "optB86b-vdW": 0.31}, {"member": "Pt", "r²SCAN": -0.26, "PBEsol": -0.25, "RPBE": -0.36, "optB86b-vdW": -0.26}, {"member": "Au", "r²SCAN": 0.5, "PBEsol": 0.32, "RPBE": 0.35, "optB86b-vdW": 0.37}, {"member": "Bi", "note": "Its own record lists a doubt.", "r²SCAN": 2.22, "PBEsol": 1.76, "RPBE": 2.13, "optB86b-vdW": 1.93}]}, {"quantity": "the migration barrier of the guest and a vacancy as a pair, along the easiest direction, in eV", "methods_and_checks": ["Calculated in the DFT code at 0 K, at r²SCAN's structures, which began from a learned potential's search. The other methods are single points. In compounds, activation energies were on average 51% off the measured ones, and 9 of 10 were too high. That misses our mark for the values."], "members": [{"member": "Li", "r²SCAN": 0.85, "PBEsol": 0.82, "RPBE": 0.79}, {"member": "Be", "r²SCAN": 0.69, "PBEsol": 0.71, "RPBE": 0.67, "optB86b-vdW": 0.68}, {"member": "Na", "r²SCAN": 0.88, "PBEsol": 0.84, "RPBE": 0.8, "optB86b-vdW": 0.83}, {"member": "Mg", "r²SCAN": 0.87, "PBEsol": 0.82, "RPBE": 0.8}, {"member": "Al (the host's own)", "r²SCAN": 0.67, "PBEsol": 0.69, "RPBE": 0.64, "optB86b-vdW": 0.65}, {"member": "Si", "r²SCAN": 0.74, "PBEsol": 0.74, "RPBE": 0.7, "optB86b-vdW": 0.7}, {"member": "K", "note": "Its own record lists a doubt.", "r²SCAN": 1.16, "PBEsol": 1.02, "RPBE": 0.94, "optB86b-vdW": 0.95}, {"member": "Ca", "note": "A host atom's hop limits the path, and atoms can take wrong sites well under its top. Cycles with two host atoms on wrong sites weren't tried, so the barrier is an upper bound. Its own record lists a doubt.", "r²SCAN": 1.01, "PBEsol": 0.73, "RPBE": 0.85, "optB86b-vdW": 0.85}, {"member": "Sc", "note": "Its own record lists a doubt.", "r²SCAN": 1.25, "PBEsol": 0.98, "RPBE": 1.05, "optB86b-vdW": 1.08}, {"member": "Ti", "note": "Its own record lists a doubt.", "r²SCAN": 1.42, "PBEsol": 1.29, "RPBE": 1.29, "optB86b-vdW": 1.33}, {"member": "V", "note": "Its own record lists a doubt.", "r²SCAN": 1.18, "RPBE": 1.08, "optB86b-vdW": 1.09}, {"member": "Cr", "r²SCAN": 0.94, "PBEsol": 0.93, "RPBE": 0.88, "optB86b-vdW": 0.89}, {"member": "Mn", "r²SCAN": 0.9, "PBEsol": 0.86, "RPBE": 0.82, "optB86b-vdW": 0.83}, {"member": "Fe", "PBEsol": 0.82, "RPBE": 0.79, "optB86b-vdW": 0.79}, {"member": "Co", "note": "Its own record lists a doubt.", "r²SCAN": 0.86, "PBEsol": 0.71, "RPBE": 0.71, "optB86b-vdW": 0.68}, {"member": "Ni", "note": "Its own record lists a doubt.", "r²SCAN": 0.64, "PBEsol": 0.69, "RPBE": 0.65, "optB86b-vdW": 0.65}, {"member": "Cu", "r²SCAN": 0.67, "PBEsol": 0.69, "RPBE": 0.65, "optB86b-vdW": 0.66}, {"member": "Zn", "r²SCAN": 0.66, "PBEsol": 0.69, "RPBE": 0.64, "optB86b-vdW": 0.65}, {"member": "Ge", "r²SCAN": 0.75, "PBEsol": 0.74, "RPBE": 0.7, "optB86b-vdW": 0.7}, {"member": "Y", "note": "A host atom's hop limits the path, and atoms can take wrong sites well under its top. Cycles with two host atoms on wrong sites weren't tried, so the barrier is an upper bound. Its own record lists a doubt.", "r²SCAN": 1.27, "PBEsol": 1.05, "RPBE": 1.14, "optB86b-vdW": 1.14}, {"member": "Zr", "note": "Its own record lists a doubt.", "r²SCAN": 1.41, "PBEsol": 1.18, "RPBE": 1.25, "optB86b-vdW": 1.25}, {"member": "Nb", "r²SCAN": 1.34, "PBEsol": 1.22, "RPBE": 1.21, "optB86b-vdW": 1.21}, {"member": "Mo", "r²SCAN": 1.38, "PBEsol": 1.29, "RPBE": 1.26, "optB86b-vdW": 1.27}, {"member": "Ru", "note": "Its own record lists a doubt.", "r²SCAN": 1.06, "PBEsol": 0.95, "RPBE": 0.9, "optB86b-vdW": 0.93}, {"member": "Rh", "note": "Its own record lists a doubt.", "r²SCAN": 0.83, "PBEsol": 0.78, "RPBE": 0.72, "optB86b-vdW": 0.75}, {"member": "Pd", "r²SCAN": 0.69, "PBEsol": 0.7, "RPBE": 0.66, "optB86b-vdW": 0.67}, {"member": "Ag", "r²SCAN": 0.67, "PBEsol": 0.69, "RPBE": 0.64, "optB86b-vdW": 0.65}, {"member": "Cd", "r²SCAN": 0.69, "PBEsol": 0.7, "RPBE": 0.66, "optB86b-vdW": 0.67}, {"member": "In", "r²SCAN": 0.67, "PBEsol": 0.68, "RPBE": 0.64, "optB86b-vdW": 0.65}, {"member": "Sn", "r²SCAN": 0.66, "PBEsol": 0.68, "RPBE": 0.64, "optB86b-vdW": 0.64}, {"member": "Sb", "r²SCAN": 0.71, "PBEsol": 0.74, "RPBE": 0.7, "optB86b-vdW": 0.7}, {"member": "La", "note": "A host atom's hop limits the path, and atoms can take wrong sites well under its top. Cycles with two host atoms on wrong sites weren't tried, so the barrier is an upper bound. Its own record lists a doubt.", "r²SCAN": 1.29, "PBEsol": 0.88, "RPBE": 1.11, "optB86b-vdW": 1.07}, {"member": "Hf", "note": "Its own record lists a doubt.", "r²SCAN": 1.48, "PBEsol": 1.24, "RPBE": 1.27, "optB86b-vdW": 1.29}, {"member": "W", "r²SCAN": 1.5, "PBEsol": 1.42, "RPBE": 1.38, "optB86b-vdW": 1.39}, {"member": "Re", "r²SCAN": 1.46, "PBEsol": 1.38, "RPBE": 1.34, "optB86b-vdW": 1.34}, {"member": "Os", "note": "Its own record lists a doubt.", "r²SCAN": 1.24, "RPBE": 1.07, "optB86b-vdW": 1.08}, {"member": "Ir", "r²SCAN": 0.94, "PBEsol": 0.85, "RPBE": 0.8, "optB86b-vdW": 0.82}, {"member": "Pt", "r²SCAN": 0.61, "PBEsol": 0.64, "RPBE": 0.6, "optB86b-vdW": 0.6}, {"member": "Au", "r²SCAN": 0.63, "PBEsol": 0.66, "RPBE": 0.61, "optB86b-vdW": 0.62}, {"member": "Bi", "note": "Its own record lists a doubt.", "r²SCAN": 0.69, "PBEsol": 0.71, "RPBE": 0.68, "optB86b-vdW": 0.68}]}, {"quantity": "the activation energy at a fixed concentration of vacancies, in eV", "methods_and_checks": ["Calculated in the DFT code at 0 K, at r²SCAN's structures, which began from a learned potential's search. The other methods are single points. In compounds, activation energies were on average 51% off the measured ones, and 9 of 10 were too high. That misses our mark for the values."]}, {"quantity": "the binding energy of the lowest pair of the guest and a vacancy, positive where they attract, in eV", "methods_and_checks": ["Calculated in the DFT code at 0 K, at r²SCAN's structures, which began from a learned potential's search. The other methods are single points. In compounds, activation energies were on average 51% off the measured ones, and 9 of 10 were too high. That misses our mark for the values."], "members": [{"member": "Li", "r²SCAN": -0.16, "PBEsol": -0.13, "RPBE": -0.13, "optB86b-vdW": -0.14}, {"member": "Be", "PBEsol": -0.06, "RPBE": -0.06, "optB86b-vdW": -0.06}, {"member": "Na", "r²SCAN": -0.13, "PBEsol": -0.11, "RPBE": -0.1, "optB86b-vdW": -0.12}, {"member": "Mg", "PBEsol": -0.05, "RPBE": -0.05, "optB86b-vdW": -0.06}, {"member": "Si", "r²SCAN": 0.24, "PBEsol": 0.18, "RPBE": 0.18, "optB86b-vdW": 0.18}, {"member": "K", "note": "Its own record lists a doubt.", "r²SCAN": 0.67, "PBEsol": 0.5, "RPBE": 0.45, "optB86b-vdW": 0.43}, {"member": "Ca", "note": "A host atom's hop limits the path, and atoms can take wrong sites well under its top. Cycles with two host atoms on wrong sites weren't tried, so the barrier is an upper bound. Its own record lists a doubt.", "r²SCAN": 0.16, "PBEsol": -0.08, "RPBE": 0.08, "optB86b-vdW": 0.04}, {"member": "Sc", "note": "Its own record lists a doubt.", "r²SCAN": 0.12, "RPBE": 0.06, "optB86b-vdW": 0.06}, {"member": "Ti", "note": "Its own record lists a doubt.", "r²SCAN": 0.2, "PBEsol": 0.13, "RPBE": 0.14, "optB86b-vdW": 0.16}, {"member": "V", "note": "Its own record lists a doubt.", "r²SCAN": -0.05}, {"member": "Cr", "r²SCAN": -0.13, "PBEsol": -0.06, "RPBE": -0.08, "optB86b-vdW": -0.08}, {"member": "Mn", "r²SCAN": -0.1, "PBEsol": -0.1, "RPBE": -0.1, "optB86b-vdW": -0.11}, {"member": "Fe", "r²SCAN": -0.13, "PBEsol": -0.1, "RPBE": -0.11, "optB86b-vdW": -0.11}, {"member": "Co", "note": "Its own record lists a doubt.", "r²SCAN": -0.14, "PBEsol": -0.08, "RPBE": -0.08, "optB86b-vdW": -0.09}, {"member": "Ni", "note": "Its own record lists a doubt.", "r²SCAN": -0.18, "PBEsol": -0.12, "RPBE": -0.12, "optB86b-vdW": -0.14}, {"member": "Cu", "r²SCAN": -0.15, "PBEsol": -0.12, "RPBE": -0.12, "optB86b-vdW": -0.13}, {"member": "Zn", "PBEsol": -0.05, "RPBE": -0.05, "optB86b-vdW": -0.05}, {"member": "Ge", "r²SCAN": 0.28, "PBEsol": 0.22, "RPBE": 0.22, "optB86b-vdW": 0.22}, {"member": "Y", "note": "A host atom's hop limits the path, and atoms can take wrong sites well under its top. Cycles with two host atoms on wrong sites weren't tried, so the barrier is an upper bound. Its own record lists a doubt.", "PBEsol": 0.27, "RPBE": 0.39, "optB86b-vdW": 0.37}, {"member": "Zr", "note": "Its own record lists a doubt.", "r²SCAN": 0.22, "PBEsol": 0.14}, {"member": "Nb", "PBEsol": -0.06, "optB86b-vdW": -0.06}, {"member": "Mo", "r²SCAN": -0.06, "PBEsol": -0.03, "RPBE": -0.05, "optB86b-vdW": -0.03}, {"member": "Ru", "note": "Its own record lists a doubt.", "PBEsol": -0.03, "RPBE": -0.06, "optB86b-vdW": -0.01}, {"member": "Rh", "note": "Its own record lists a doubt.", "r²SCAN": -0.14, "PBEsol": -0.1, "RPBE": -0.13, "optB86b-vdW": -0.1}, {"member": "Pd", "r²SCAN": -0.2, "PBEsol": -0.15, "RPBE": -0.15, "optB86b-vdW": -0.17}, {"member": "Ag", "r²SCAN": -0.13, "PBEsol": -0.1, "RPBE": -0.1, "optB86b-vdW": -0.11}, {"member": "Cd", "r²SCAN": -0.04, "PBEsol": -0.03, "optB86b-vdW": -0.03}, {"member": "In", "r²SCAN": 0.12, "PBEsol": 0.12, "RPBE": 0.12, "optB86b-vdW": 0.11}, {"member": "Sn", "r²SCAN": 0.33, "PBEsol": 0.28, "RPBE": 0.28, "optB86b-vdW": 0.28}, {"member": "Sb", "r²SCAN": 0.54, "PBEsol": 0.45, "RPBE": 0.45, "optB86b-vdW": 0.45}, {"member": "La", "note": "A host atom's hop limits the path, and atoms can take wrong sites well under its top. Cycles with two host atoms on wrong sites weren't tried, so the barrier is an upper bound. Its own record lists a doubt.", "PBEsol": 0.71, "RPBE": 0.89, "optB86b-vdW": 0.88}, {"member": "Hf", "note": "Its own record lists a doubt.", "r²SCAN": 0.21, "PBEsol": 0.12, "RPBE": 0.16, "optB86b-vdW": 0.16}, {"member": "W", "r²SCAN": -0.01, "PBEsol": 0.01, "RPBE": 0.0, "optB86b-vdW": 0.01}, {"member": "Re", "r²SCAN": 0.06, "PBEsol": 0.06, "RPBE": 0.04, "optB86b-vdW": 0.06}, {"member": "Os", "note": "Its own record lists a doubt.", "r²SCAN": 0.12, "optB86b-vdW": 0.05}, {"member": "Ir", "r²SCAN": -0.04, "PBEsol": -0.03, "RPBE": -0.05, "optB86b-vdW": -0.04}, {"member": "Pt", "r²SCAN": -0.18, "PBEsol": -0.12, "RPBE": -0.13, "optB86b-vdW": -0.14}, {"member": "Au", "r²SCAN": -0.12, "PBEsol": -0.09, "RPBE": -0.09, "optB86b-vdW": -0.1}, {"member": "Bi", "note": "Its own record lists a doubt.", "r²SCAN": 0.62, "PBEsol": 0.53, "RPBE": 0.53, "optB86b-vdW": 0.52}]}]}